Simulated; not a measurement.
{"formula": "BaFeCr2O8", "space_group": "C2/m", "property": "orbital make-up of the electronic states", "method": {"name": "r²SCAN+U (U = 2.5 eV on Fe and 1 eV on Cr), with Löwdin's projections of the states", "program": "our DFT code", "known_error": "In our tests on eleven compounds of Cr to Ni, VASP's U, which acts on other orbitals than our DFT code's, gave the d states 1 to 9 points more of the valence edge, in one made the lowest empty state another band's, and moved the d states' centre up by up to 0.4 eV and the anion's p down by up to 0.6 in the five where those were compared, while another choice of orbitals often changes a share by 10 to 60% of itself."}, "notes": ["Our DFT code projects the states on free atoms' orbitals, made orthogonal by Löwdin's method, and our own script averages over energy, so counts and shares are approximate.", "A shell's centre is the mean energy of the middle 80% of its filled states, over all its element's atoms, and its marks are the means around their 10% and 90% points. Its count includes its share of the bonds, so a formally empty shell has one too.", "What a shell has below the lowest energy that is counted, as in the 2s bands of N, O and F, is left out, so its count can be short.", "Energies are from the valence-band top, and states are counted down to −12 eV, or −17 for Ba 5p. A shell may have gaps between its marks, so its centre is a mean and needn't be a level. Weight in a distant band can pull a mark far out, and the centre too.", "The U lowers the filled states of the shell that it acts on and raises the empty ones, so these figures depend on its size.", "The shares of the highest filled and the lowest empty state are means over any states that are degenerate with them. Those within 0.3 eV can differ, since a flatter band nearby can outweigh that state.", "The rest of the states lies in shells that aren't named, such as most elements' outer s, or in no orbital, as between the atoms. Most metals' empty p shells aren't projected on, so their neighbours' counts and shares take in part of that weight.", "The empty d shell of Ba is projected on for the shares, and not for the counts.", "The d shell of Ba is wide enough to take in part of the neighbours' states, so its weight in the filled states can be too high.", "These states are calculated without spin–orbit coupling, which would split Ba 5p.", "The remaining notes are on the crystal's structure and ground state.", "In our tests on oxides, the gap in r²SCAN with a U missed measured ones by 0.5 eV on average, and was about as often too wide as too narrow.", "r²SCAN+U can choose the wrong magnetic order, or give one to a crystal that really has none."], "caution": "The crystal's structure or ground state is in some doubt; see the notes after the results.", "values": {"filled_shells": {"Ba 5p": {"electrons_per_atom": 5.9, "centre_eV": -12.3, "lower_mark_eV": -12.4, "upper_mark_eV": -11.6}, "Fe 3d": {"electrons_per_atom": 6.0, "centre_eV": -4.2, "lower_mark_eV": -6.9, "upper_mark_eV": -0.7}, "Cr 3d": {"electrons_per_atom": 3.9, "centre_eV": -5.63, "lower_mark_eV": -6.6, "upper_mark_eV": -4.0}, "O 2p": {"electrons_per_atom": 4.8, "centre_eV": -4.25, "lower_mark_eV": -6.3, "upper_mark_eV": -2.5}}, "shares_within_0.3_eV_of_the_valence_band_top_percent": {"Fe 3d": 73, "Cr 3d": 15, "O 2p": 11, "the rest": 2}, "shares_within_0.3_eV_of_the_conduction_band_bottom_percent": {"Cr 3d": 54, "O 2p": 32, "Fe 3d": 7, "Ba 5d": 1, "the rest": 5}, "shares_of_the_highest_filled_state_percent": {"Fe 3d": 73, "O 2p": 16, "Cr 3d": 10, "Ba 5d": 1, "the rest": 1}, "shares_of_the_lowest_empty_state_percent": {"Cr 3d": 55, "O 2p": 24, "Fe 3d": 13, "Ba 5d": 4, "the rest": 3}, "other_spins_edge_below_the_valence_band_top_eV": 1.4, "other_spins_edge_above_the_conduction_band_bottom_eV": 0.32, "top_and_bottom_have_opposite_spins": false}, "structure": {"cell": {"a": 8.575, "b": 5.506, "c": 7.751, "beta": 95.17}, "sites": [["Ba", "2a", 0, 0, 0], ["Fe", "2c", 0, 0, 0.5], ["Cr", "4i", 0.3758, 0, 0.7149], ["O", "4i", 0.2342, 0, 0.5627], ["O", "4i", 0.3127, 0, 0.9083], ["O", "8j", 0.0163, 0.2515, 0.3033]], "relaxed_in": "r²SCAN+U (U = 2.5 eV on Fe and 1 eV on Cr)", "starting_structure": "a calculated one, made by putting other elements into a structure from the Materials Project or the Crystallography Open Database and relaxing it with the learned potential PET-OMat"}, "ground_state": {"method": "r²SCAN+U", "program": "our DFT code", "energy_above_hull_meV_per_atom": 56, "magnetic_order": "ferromagnetic", "kind_of_order_is_decided_in_this_method": false}, "notes_on_the_results": {"notes": ["The highest energy at which Ba 5p holds most of the states is −12.14 eV, and the next band begins 4.85 eV above that.", "The remaining notes are on the crystal's structure and ground state.", "The magnetic order is undecided, since the lowest states are too close to rank with confidence.", "The gap depends on the order: in r²SCAN+U and on the same k-points, another state, with opposed spins and no net moment, has a gap that is 0.05 eV wider.", "The electrons with a U may settle in several states, and this is the lowest that a search found in this cell."]}, "run_times": {"this_property": ["Our DFT code, r²SCAN+U single point with density of states, 2 runs (12 atoms, 196 k-points, 1,008-point k-mesh for the density of states, spin-polarised): 46 to 56 s each on 16 vCPUs (AMD EPYC).", "Of these, the runs added for the analysis of the shells (methods run: r²SCAN+U) used 12 vCPU-minutes.", "Of these, the runs added for the analysis of the band edges (methods run: r²SCAN+U) used 15 vCPU-minutes.", "A calculation may also rest on runs that weren't added for it."]}}